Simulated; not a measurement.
{"formula": "C2H10GaN", "space_group": "C2/c", "property": "spin–orbit splittings at the band edges", "method": {"name": "r²SCAN with spin–orbit coupling", "program": "dft", "known_error": "In our tests on 11 semiconductors with no atom heavier than tellurium, r²SCAN's split-off energies were typically 5% under the measured ones (in Carrier and Wei, arXiv:cond-mat/0403409), while its gaps are usually too narrow, and its spin splittings have had only one test against measurement (Sakano et al., arXiv:1205.3005)."}, "notes": ["The bands, and so the gap, were made self-consistent with spin–orbit coupling, with no atom moved.", "The crystal has an inversion, which with time reversal keeps every level twofold, so no band's spins are split.", "Coordinates of k are in the reciprocal axes of the conventional cell.", "The remaining notes are on the crystal's structure and ground state.", "In a crystal of molecules, the gap in r²SCAN+rVV10 was typically 35 to 45% narrower than by G₀W₀ in our tests."], "structure": {"cell": {"a": 16.448, "b": 6.163, "c": 10.087, "beta": 100.77}, "sites": [["N", "8f", 0.1394, 0.239, 0.0696], ["H", "8f", 0.0312, 0.1577, 0.1394], ["H", "8f", 0.0445, 0.1915, 0.9018], ["H", "8f", 0.0633, 0.4315, 0.171], ["H", "8f", 0.0753, 0.4672, 0.9311], ["H", "8f", 0.1076, 0.2084, 0.5472], ["H", "8f", 0.1182, 0.2182, 0.2683], ["H", "8f", 0.14, 0.2824, 0.8627], ["H", "8f", 0.1885, 0.3421, 0.0969], ["H", "8f", 0.2439, 0.0795, 0.7168], ["H", "8f", 0.2348, 0.0487, 0.4502], ["Ga", "8f", 0.1893, 0.0711, 0.5733], ["C", "8f", 0.0847, 0.2637, 0.1685], ["C", "8f", 0.0972, 0.2996, 0.9327]], "relaxed_in": "r²SCAN+rVV10", "starting_structure": "a measured one from the Crystallography Open Database"}, "values": {"r²SCAN_gap_without_the_coupling_eV": 5.67, "r²SCAN_gap_with_the_coupling_eV": 5.67, "valence_top_at": "near k = (0.25, 0, 0.23)", "conduction_bottom_at": "near k = (1, 0.08, 0)", "valence_spin_splitting_meV": 0, "valence_spin_splitting_coefficient_α_eV_Å": 0, "conduction_spin_splitting_meV": 0, "conduction_spin_splitting_coefficient_α_eV_Å": 0}, "ground_state": {"method": "r²SCAN+rVV10", "program": "dft", "energy_above_hull_meV_per_atom": 162, "magnetic_order": "none"}, "notes_on_the_results": {"notes": ["Without the coupling, neither edge is a threefold level that lies clear of the other bands, so no split-off energy is given.", "The remaining notes are on the crystal's structure and ground state.", "Its volume ends 8% smaller than in the measured structure from which it began. The calculation leaves out thermal and zero-point expansion."]}, "run_times": {"this_property": ["r²SCAN single point, 2 runs (56 atoms): 6 s (24 k-points) and 10 s (72 k-points) on 16 vCPUs (AMD EPYC).", "r²SCAN single point with band energies, 3 runs (56 atoms, 24 k-points): from 8 s (bands at 10 k-points) to 19 s (bands at 63 k-points) on 16 vCPUs (AMD EPYC), summing to 36 s.", "r²SCAN+SOC single point with band energies (56 atoms, 24 k-points, with a search for the band edges over many further k-points): 21 s on 16 vCPUs (AMD EPYC).", "Together these used 19 vCPU-minutes."]}}